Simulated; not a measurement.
{"formula": "HfPdPtAu", "space_group": "I-4m2", "property": "orbital make-up of the electronic states", "method": {"name": "r²SCAN, with Löwdin's projections of the states", "program": "our DFT code", "known_error": "In our tests on 61 crystals, our DFT code and VASP agreed within 0.05 eV on a centre and 1 point on a share nine times in ten, but another choice of orbitals often changes a share by 10 to 60% of itself, and typically moves a centre by 0.1 eV, or by 0.3 for an early metal's d and 0.7 for a metal's p."}, "notes": ["Our DFT code projects the states on free atoms' orbitals, made orthogonal by Löwdin's method, and our own script averages over energy, so counts and shares are approximate.", "A shell's centre is the mean energy of the middle 80% of its filled states, over all its element's atoms, and its marks are the means around their 10% and 90% points. Its count includes its share of the bonds, so a formally empty shell has one too.", "Energies are from the Fermi level, and states are counted down to −12 eV, or −17 for Hf 5d. A shell may have gaps between its marks, so its centre is a mean and needn't be a level. Weight in a distant band can pull a mark far out, and the centre too.", "Densities of states are of both spins, and are converged to about 5%, except beside narrow peaks and in dips. Those at the Fermi level are averaged over about 0.1 eV, so beside a steep edge they take in its tail.", "The rest of the states lies in shells that aren't named, such as most elements' outer s, or in no orbital, as between the atoms. Most metals' empty p shells aren't projected on, so their neighbours' counts and shares take in part of that weight.", "These states are calculated without spin–orbit coupling, which would split Au 5d, Hf 5d and Pt 5d."], "structure": {"cell": {"a": 4.06, "c": 8.043}, "sites": [["Hf", "2a", 0, 0, 0], ["Pd", "2c", 0, 0.5, 0.25], ["Pt", "2d", 0, 0.5, 0.75], ["Au", "2b", 0, 0, 0.5]], "relaxed_in": "r²SCAN", "starting_structure": "a calculated one from the Alexandria database"}, "values": {"filled_shells": {"Hf 5d": {"electrons_per_atom": 2.9, "centre_eV": -3.42, "lower_mark_eV": -6.5, "upper_mark_eV": -0.6}, "Pd 4d": {"electrons_per_atom": 9.3, "centre_eV": -3.37, "lower_mark_eV": -5.7, "upper_mark_eV": -1.7}, "Pt 5d": {"electrons_per_atom": 9.0, "centre_eV": -3.5, "lower_mark_eV": -5.9, "upper_mark_eV": -1.7}, "Au 5d": {"electrons_per_atom": 9.6, "centre_eV": -5.31, "lower_mark_eV": -6.5, "upper_mark_eV": -2.6}}, "states_at_the_fermi_level_per_eV_per_atom": 0.28, "mean_states_per_eV_per_atom_in_ranges_from_the_fermi_level": {"−1.5 to 0 eV": 0.4, "−0.3 to 0 eV": 0.3, "0 to 0.3 eV": 0.27, "0 to 1.5 eV": 0.44}, "shares_at_the_fermi_level_percent": {"Hf 5d": 45, "Pt 5d": 9, "Pd 4d": 8, "Au 5d": 6, "the rest": 32}, "states_at_the_fermi_level_per_eV_per_atom_of_its_element": {"Hf 5d": 0.5, "Pd 4d": 0.085, "Pt 5d": 0.1, "Au 5d": 0.068}}, "ground_state": {"method": "r²SCAN", "program": "our DFT code", "energy_above_hull_meV_per_atom": 10, "magnetic_order": "none"}, "notes_on_the_results": {"notes": ["Within 1.5 eV of the Fermi level the density of states, per eV and atom and averaged over about 0.1 eV, is highest (1.37) at the lower end of that range. Within 1.5 eV of the Fermi level it is lowest (0.22) at +0.65 eV."]}, "run_times": {"this_property": ["Our DFT code, r²SCAN single point with density of states (4 atoms, 10×10×10 k-mesh, 18×18×18 k-mesh for the density of states): 40 s on 4 vCPUs (AMD EPYC)."]}}